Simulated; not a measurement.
{"formula": "Na2NpHfN4", "space_group": "P2/m", "property": "refractive index and optical absorption", "method": {"name": "r²SCAN by independent particles, moved to HSE06's gap, without excitons, local fields, phonons or spin–orbit coupling", "program": "dft", "known_error": "We have no test on magnets, and in our tests on 54 other crystals with direct gaps over 1.2 eV, it missed the refractive index measured below the gap by 3% on average."}, "notes": ["In a magnet one shift for all transitions is crude, and those within an ion's own shell, which colour many such crystals, are missing. With Np, spin–orbit coupling could lower the edge by anything from almost nothing to about 1.2 eV, and no value from this spectrum is corrected for that. If p, d or f levels of Np form a band edge, spin–orbit coupling mixes them, which can brighten a weak or forbidden transition, though not one that parity forbids, and can shrink the spread between polarisations. r²SCAN misplaces the f levels of Np, so the transitions from or to them are unreliable.", "Spin–orbit coupling, which is left out, splits a partly filled f shell, and may change the gap and this spectrum markedly.", "The onsets share the error of HSE06's gap. We have no test on such magnets, and in our tests on four magnetic dioxides of actinides HSE06 missed the measured gap by 0.3 eV on average.", "The remaining notes are on the crystal's structure and ground state.", "A partly filled 5f shell has several states in r²SCAN, and a calculation can end in one that is up to 0.1 eV per atom above the lowest, with another gap and another ranking of the magnetic orders.", "The ground state's moments on neptunium are the spins alone, without the orbital moments that spin–orbit coupling brings. The real moments on neptunium, and their order, may be quite different, or they may vanish.", "r²SCAN puts the filled 5f levels of neptunium too high and the empty ones too low, so the real gap may be much wider than r²SCAN's.", "With spin–orbit coupling a gap in r²SCAN is usually too narrow, so it needn't be nearer the real one than the gap without.", "r²SCAN can choose the wrong magnetic order, or give one to a crystal that really has none."], "values": {"refractive_index_at_long_wavelengths": 2.61, "electronic_permittivity": 6.79, "refractive_index_at_589_nm": 2.85, "refractive_index_at_589_nm_by_polarisation": {"nearly perpendicular to the ab plane": 2.29, "along b": 2.99, "at 3° from a": 3.2}, "birefringence_at_long_wavelengths": 0.691, "birefringence_at_589_nm": 0.91, "abbe_number": null, "onset_of_direct_absorption_at_1_per_μm_eV": 2.56, "onset_above_band_gap_eV": 0.56, "onset_of_direct_absorption_at_10_per_μm_eV": 2.88, "direct_absorption_at_589_nm_per_μm": 0, "efficiency_of_an_ideal_solar_cell_0.5_μm_thick_by_direct_absorption_percent": 10.2}, "structure": {"cell": {"a": 5.671, "b": 3.391, "c": 5.925, "beta": 107.97}, "sites": [["Na", "1a", 0, 0, 0], ["Na", "1e", 0.5, 0.5, 0], ["Np", "1f", 0, 0.5, 0.5], ["Hf", "1g", 0.5, 0, 0.5], ["N", "2m", 0.2252, 0, 0.6902], ["N", "2n", 0.262, 0.5, 0.3136]], "relaxed_in": "r²SCAN", "starting_structure": "a calculated one from the Alexandria database"}, "ground_state": {"method": "r²SCAN", "program": "dft", "energy_above_hull_meV_per_atom": 0, "magnetic_order": "antiferromagnetic"}, "notes_on_the_results": {"notes": ["Every transition is moved up by 1.06 eV, which makes the least direct gap 2.34 eV, as in HSE06. The band gap in HSE06 is 2.01 eV, and without phonons nothing is absorbed between the two.", "The transition across r²SCAN's least direct gap is weak: its Kane energy 2|p|²/m is 0.03 eV, as a mean over polarisations. The first transition at that point whose mean Kane energy is 1 eV or more lies 1.85 eV higher.", "Some polarisation reaches 1 per μm at 2.36 eV, and at 2.81 eV all of them do, a spread of 0.45 eV. The first polarisation lies along b and the last along c, 90° apart. In between, the strongest absorption falls back to 1.8 per μm, at 2.48 eV.", "Up to 9 eV, the mean ε₂, smoothed by 0.1 eV, has 5 peaks, of which the lowest in energy and the most prominent are 5.8 at 3.5 eV, 7.3 at 4.3 eV, 7.2 at 5.9 eV and 5.2 at 7.4 eV.", "The mean index rises by 0.3117 from 656 to 486 nm, for an Abbe number of 5.9, which doesn't count, since the crystal absorbs at or near those wavelengths.", "Sunlight (AM1.5G) offers 14.5 mA/cm² above the band gap of 2.01 eV, of which a film 500 nm thick on a mirror, with no reflection at its front, absorbs 6.6 by direct transitions. With only the radiative loss of a perfect absorber with that gap, a film's efficiency would be 10.2%. With so indirect a gap a real film also absorbs with a phonon's help, as silicon does, and could be far more efficient."]}, "run_times": {"this_property": ["HSE06 single point with band energies, 2 runs (16 atoms, 36 k-points, bands at 9 k-points, spin-polarised): 7.0 to 8.0 min each on 16 vCPUs (Intel Xeon).", "PBEsol+U single point, 2 runs (16 atoms, 20 k-points, spin-polarised): 7 to 9 s each on 4 vCPUs (AMD EPYC).", "PBEsol+U search for the lowest filling of the orbitals (16 atoms, 20 k-points, spin-polarised, light settings): 11 s on 4 vCPUs (AMD EPYC).", "r²SCAN single point with independent-particle optics, 2 runs (16 atoms, 192 k-points, spin-polarised): 38 s (1 k-point for the optics, 55 empty bands) and 10 min (82 empty bands, k·p interpolation between the k-points) on 16 vCPUs (Intel Xeon).", "Together these used 6.9 vCPU-hours."]}}